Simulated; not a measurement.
{"formula": "NiTa2O6", "space_group": "P4_2/mnm", "property": "the band gap in the modified Becke–Johnson potential, a semilocal stand-in for a hybrid", "method": {"name": "the mBJ potential, starting from the crystal as relaxed in r²SCAN+U (U = 2.4 eV on Ni)", "program": "VASP 6.6.1", "run_in": "mBJ", "in_general": "Tran and Blaha's potential (2009) is made for gaps. It is self-consistent on the ground state's structure and magnetic order, without spin–orbit coupling. In our tests against measured gaps, it erred by 0.2 eV without bias for 29 common s–p semiconductors, where r²SCAN was 0.55 too low. mBJ averaged 0.7 too low for wide-gap insulators, 0.4 for empty d shells and 1.3 for copper(I). Open d shells can be far off. VASP gives the potential and its levels, and our own scripts find the band edges.", "caveats": ["The authors of mBJ fitted its two parameters to the measured band gaps of 23 solids, and this crystal may have been among them."]}, "values": {"band_gap_in_mBJ_in_eV": 3.95, "excess_of_the_least_direct_gap_over_the_band_gap_in_mBJ_in_eV": 0.06}, "structure": {"cell": {"a": 4.73, "c": 9.114}, "sites": [["Ni", "2a", 0, 0, 0], ["Ta", "4e", 0, 0, 0.3314], ["O", "4f", 0.31, 0.31, 0], ["O", "8j", 0.2971, 0.2971, 0.3255]], "relaxed_in": "r²SCAN+U (U = 2.4 eV on Ni)", "starting_structure": "a measured one from the Crystallography Open Database"}, "notes_on_the_results": {"notes": ["Band gap in mBJ, by VASP, on the structure and in the magnetic order that r²SCAN+U gave: 3.95 eV, indirect. The least direct gap is 4.01 eV. That is in the zone of the magnetic cell, which is twice as large as the crystal's primitive cell and folds its bands.", "The potential's strength c, which follows from the cell's mean of |∇ρ|/ρ, is 1.44. Becke and Johnson's own potential has c = 1.", "Band gap in r²SCAN+U itself, by our DFT code in the ground state: 3.37 eV, indirect.", "Moments within atomic spheres in mBJ: Ni 1.79 μB (r²SCAN+U has 1.71)."]}, "run_times": {"this_calculation": ["VASP, mBJ ground state and band-edge search, including its r²SCAN start (36 atoms, 24 k-points, spin-polarised): 43 min on 16 vCPUs (Intel Xeon)."]}}